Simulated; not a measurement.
{"formula": "LaBiO3", "space_group": "R3c", "property": "refractive index and optical absorption", "method": {"name": "r²SCAN with spin–orbit coupling, by independent particles, with the shift that would give HSE06's gap without the coupling, and without excitons, local fields or phonons", "program": "dft", "known_error": "In our tests it missed 15 measured gaps of compounds of Tl, Pb or Bi by 0.4 eV on average, mostly too low, and eight refractive indices were 4% too high."}, "notes": ["Each transition is smeared by 0.1 eV, which limits how well an onset is placed.", "r²SCAN misplaces the f levels of La, so the transitions from or to them are unreliable.", "The remaining notes are on the crystal's structure and ground state.", "With spin–orbit coupling a gap in r²SCAN is usually too narrow, so it needn't be nearer the real one than the gap without."], "values": {"refractive_index_at_long_wavelengths": 2.25, "electronic_permittivity": 5.07, "refractive_index_at_589_nm": 2.35, "refractive_index_at_589_nm_by_polarisation": {"across c": 2.37, "along c": 2.31}, "birefringence_at_long_wavelengths": 0.044, "birefringence_at_589_nm": 0.057, "abbe_number": 17, "onset_of_direct_absorption_at_1_per_μm_eV": 4.0, "onset_above_band_gap_eV": 0.08, "onset_of_direct_absorption_at_10_per_μm_eV": 4.05, "direct_absorption_at_589_nm_per_μm": 0, "efficiency_of_an_ideal_solar_cell_0.5_μm_thick_by_direct_absorption_percent": 0.0}, "structure": {"cell": {"a": 6.343, "c": 14.746}, "sites": [["La", "6a", 0, 0, 0], ["Bi", "6a", 0, 0, 0.2247], ["O", "18b", 0.0137, 0.27, 0.1279]], "relaxed_in": "r²SCAN", "starting_structure": "a calculated one from the Materials Project"}, "ground_state": {"method": "r²SCAN", "program": "dft", "energy_above_hull_meV_per_atom": 83, "magnetic_order": "none"}, "notes_on_the_results": {"notes": ["Every transition is moved up by 0.68 eV, which without the coupling would make the least direct gap 4.50 eV, as in HSE06. The coupling narrows r²SCAN's least direct gap by 0.49 eV, to 3.33 eV, which the shift makes 4.00 eV. It narrows r²SCAN's band gap by 0.47 eV, and the same change turns the 4.39 eV in HSE06 into 3.93 eV.", "Up to 11 eV, the mean ε₂, smoothed, has peaks of 5.1 at 4.3 eV, 7.3 at 5.4 eV, 6.2 at 6.5 eV and 6.3 at 7.6 eV.", "Without the coupling, by the same functional and shift, absorption would reach 1 per μm at 4.50 eV, which is 0.11 eV above its band gap of 4.39 eV; the index at 589 nm would be 2.30; the Abbe number would be 21.1; a film's efficiency would be 0.0%.", "The remaining notes are on the crystal's structure and ground state.", "Without spin–orbit coupling, a wide gap in r²SCAN of an oxide of Bi is typically within about 10% of the measured edge of absorption."]}, "run_times": {"this_property": ["r²SCAN single point (10 atoms, 4×4×4 k-mesh): 6 s on 4 vCPUs (AMD EPYC).", "HSE06 single point with band energies (10 atoms, 3×3×3 k-mesh, bands at 3 k-points): 25 s on 16 vCPUs (AMD EPYC).", "r²SCAN+SOC single point with band energies (10 atoms, 4×4×4 k-mesh, with a search for the band edges over many further k-points): 58 s on 16 vCPUs (AMD EPYC).", "r²SCAN+SOC single point with independent-particle optics (10 atoms, 5×5×5 k-mesh, 20×20×20 k-mesh for the optics, 118 empty bands): 15 min on 32 vCPUs (AMD EPYC).", "r²SCAN single point with independent-particle optics (10 atoms, 5×5×5 k-mesh, 20×20×20 k-mesh for the optics, 59 empty bands): 3.9 min on 16 vCPUs (AMD EPYC).", "r²SCAN single point with independent-particle optics (10 atoms, 98 k-points, 59 empty bands): 2.5 min on 4 vCPUs (AMD EPYC).", "Together these used 9.6 vCPU-hours."]}}